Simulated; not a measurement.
{"formula": "V2Pt9Ag", "space_group": "P4/mmm", "property": "magnetocrystalline anisotropy and orbital moments", "method": {"name": "r²SCAN with spin–orbit coupling, in the projected form, by second variation, summed by tetrahedra", "program": "dft", "known_error": "On 20 ferromagnetic metals in our tests, given their measured structures and orders, it had the measured easy direction for 16 and the anisotropy constant within a factor of two for 10, but another order can reverse its sign. r²SCAN has no unique form for spins that can tilt. On 60 random magnets with small cells, in the DFT code but with smearing, older PAW data and coarser k-meshes, the spin–orbit part in its multicollinear form, which we trust less, differed from the projected form's by a median of 21%, and had the other sign for 6. In the projected form, second variation came within 10% of self-consistent runs for 56 of the 58 of those that had both."}, "notes": ["With so heavy an element, second variation can be a third off a self-consistent result.", "The anisotropy is for 0 K, and includes the dipolar energy. We haven't tested the orbital moments against measurements.", "An element's sites are numbered as they come in the structure.", "The remaining notes are on the crystal's structure and ground state.", "r²SCAN can give a metal moments that are too large, or that the real one lacks, and can choose the wrong order."], "values": {"anisotropy_constant_MJ_per_m3": 3.47, "anisotropy_energy_meV_per_magnetic_atom": 2.0, "easy_axis": "c", "direction_is_clear_of_the_k_point_error": true, "orbital_moments_μB": {"spins along c": {"V": 0.065, "Pt2": 0.042, "Pt3": 0.06, "Pt4": 0.033}, "spins along a": {"V": 0.055, "Pt2": 0.027, "Pt3": 0.052, "Pt4": 0.031}}}, "structure": {"cell": {"a": 3.91, "c": 11.801}, "sites": [["V", "2g", 0, 0, 0.3284], ["Pt", "1c", 0.5, 0.5, 0], ["Pt", "2e", 0, 0.5, 0.5], ["Pt", "2h", 0.5, 0.5, 0.338], ["Pt", "4i", 0, 0.5, 0.1762], ["Ag", "1a", 0, 0, 0]], "relaxed_in": "r²SCAN", "starting_structure": "a calculated one from the Alexandria database"}, "ground_state": {"method": "r²SCAN", "program": "dft", "energy_above_hull_meV_per_atom": 5, "magnetic_order": "antiferromagnetic"}, "notes_on_the_results": {"notes": ["In the calculated order, spins are parallel out to 6.85 Å, and opposed in all of the V–V pairs at 7.75 Å and in none at 7.82 Å. The real crystal's pattern can be another.", "Spin–orbit coupling is added to the collinear state by second variation. In r²SCAN the spin moments within atomic spheres are V ±1.28, Pt2 ±0.09, Pt3 ±0.12, Pt4 ±0.07 μB.", "The easy axis is c. Spins at right angles to it, along a, cost 1.95 meV per magnetic atom more, so K = 3.47 MJ/m³, to within about 0.36 from the k-points and how they are summed.", "In meV per magnetic atom, the energy along a less that along c is made of +1.56 from spin–orbit coupling in second variation with smearing, +0.40 from removing the smearing and −0.01 from the dipolar fields between the atoms (without a sample's shape). Half the change in each element's spin–orbit energy is V −0.15, Pt +1.88, Ag −0.06. That splits what two elements cause together equally between them, and would add up to the first part if second order were exact.", "Orbital moments are means over a site's atoms, projected on orthogonalised (Löwdin) atomic orbitals, in second variation, and positive where parallel to the atom's spin.", "The dipolar part is summed over the spin density of the run without spin–orbit coupling. It leaves out each atom's field on itself, taking an atom to be all the points that lie nearest to it.", "In its projected form, r²SCAN sees the spin density only along the direction that is being tested, so a tilt of the spins away from that direction has no exchange field.", "The finest k-mesh has 2,646 points. The directions' energies are summed on it by tetrahedra, which have no smearing but converge more slowly with the k-mesh. The density, the spin and orbital moments and the elements' shares have a Gaussian smearing of 0.1 eV. The PAW data and the cutoff, of 627 eV, are the defaults of the DFT code."]}, "run_times": {"this_property": ["r²SCAN single point (24 atoms, 98 k-points, spin-polarised): 48 s on 8 vCPUs (Intel Xeon).", "NumPy and SciPy, dipolar sum over the spin density: 15 s on 8 vCPUs (Intel Xeon).", "r²SCAN single point with force-theorem magnetic anisotropy, continued from the converged state, 3 runs (24 atoms, 98 k-points, spin-polarised): from 3.1 min to 18 min (2,646-point k-mesh for the non-self-consistent bands) on 8 vCPUs (Intel Xeon), summing to 29 min.", "Together these used 4.0 vCPU-hours."]}}